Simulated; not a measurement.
{"formula": "Rb3Ba2PaS6", "space_group": "C2/m", "property": "spin–orbit splittings at the band edges", "method": {"name": "r²SCAN with spin–orbit coupling", "program": "dft", "known_error": "In our tests on 11 semiconductors with no atom heavier than tellurium, r²SCAN's split-off energies were typically 5% under the measured ones (in Carrier and Wei, arXiv:cond-mat/0403409), while its gaps are usually too narrow, and its spin splittings have had only one test against measurement (Sakano et al., arXiv:1205.3005)."}, "notes": ["The bands, and so the gap, were made self-consistent with spin–orbit coupling, with no atom moved.", "The crystal has an inversion, which with time reversal keeps every level twofold, so no band's spins are split.", "Coordinates of k are in the reciprocal axes of the conventional cell.", "The remaining notes are on the crystal's structure and ground state.", "Few compounds of Pa have been made, so a missing competing phase is likelier than usual.", "The gap in r²SCAN+rVV10 is typically 20 to 30% too narrow, by our tests.", "With spin–orbit coupling a gap in r²SCAN+rVV10 is usually too narrow, so it needn't be nearer the real one than the gap without."], "structure": {"cell": {"a": 7.67, "b": 13.24, "c": 7.943, "beta": 108.9}, "sites": [["Rb", "2a", 0, 0, 0], ["Rb", "4g", 0, 0.3277, 0], ["Ba", "4h", 0, 0.166, 0.5], ["Pa", "2d", 0, 0.5, 0.5], ["S", "4i", 0.2816, 0, 0.7033], ["S", "8j", 0.2123, 0.3554, 0.703]], "relaxed_in": "r²SCAN+rVV10", "starting_structure": "a calculated one from the Alexandria database"}, "values": {"r²SCAN_gap_without_the_coupling_eV": 2.32, "r²SCAN_gap_with_the_coupling_eV": 2.19, "valence_top_at": "zone-boundary point k = (0.5, 0.5, −0.5)", "conduction_bottom_at": "zone-boundary point k = (0, 0, 0.5)", "valence_spin_splitting_meV": 0, "valence_spin_splitting_coefficient_α_eV_Å": 0, "conduction_spin_splitting_meV": 0, "conduction_spin_splitting_coefficient_α_eV_Å": 0}, "ground_state": {"method": "r²SCAN+rVV10", "program": "dft", "energy_above_hull_meV_per_atom": 0, "magnetic_order": "none"}, "notes_on_the_results": {"notes": ["Without the coupling, neither edge is a threefold level that lies clear of the other bands, so no split-off energy is given."]}, "run_times": {"this_property": ["r²SCAN single point, 2 runs (12 atoms): 12 s (3×3×3 k-mesh) and 25 s (96 k-points) on 4 vCPUs (Intel Xeon).", "r²SCAN single point with band energies (12 atoms, 3×3×3 k-mesh, bands at 73 k-points): 10 s on 16 vCPUs (Intel Xeon).", "r²SCAN single point with band energies (12 atoms, 3×3×3 k-mesh, bands at 41 k-points): 24 s on 4 vCPUs (Intel Xeon).", "r²SCAN+SOC single point with band energies (12 atoms, 3×3×3 k-mesh, with a search for the band edges over many further k-points): 16 s on 16 vCPUs (Intel Xeon).", "Together these used 11 vCPU-minutes."]}}